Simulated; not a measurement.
{"formula": "Ba6SrIr", "space_group": "C2/c", "property": "Mössbauer parameters", "of": {"nucleus": "193Ir"}, "method": {"name": "r²SCAN", "program": "our DFT code", "known_error": "In our tests its isomer shifts missed 7 measured ones by 0.12 mm/s on average, of a range of 2.5, but none was in an alloy."}, "notes": ["The parameters are for atoms at rest. They are calculated with harder PAW data than usual. Velocities are for the γ ray of 73 keV. The splitting has the sign of eQVzz, for the ground level's tabulated quadrupole moment Q of +751 mb (Stone, IAEA, INDC(NDS)-0833, 2021).", "The hyperfine field rests on the calculated magnetic order, leaves out its orbital and dipolar parts, which can be as large, and isn't given as a value. It has hardly been tested at this nucleus, and may be several times off.", "The isomer shift is against Ir metal, from the density at the nucleus by a straight line that is fitted to the measured shifts of 7 sites. So few sites make the known error itself unsure, and five of them are complex ions, which we calculated in salts of our own choice. We have compared this nucleus's splitting with measurement in only one oxide, where they agreed.", "Spin–orbit coupling is left out, which can move the gradients at and beside Ir. In our tests it moved some heavy elements' by next to nothing, and Bi's in Bi₂Se₃ by over half.", "In our repeats, our DFT code's and VASP's largest splittings of this nucleus differed by over a quarter in 8 of 34 crystals.", "The remaining notes are on the crystal's structure and ground state.", "r²SCAN can give a metal moments that are too large, or that the real one lacks, and can choose the wrong order."], "caution": "Some of these results are doubtful; see the notes after them.", "values": {"sites": {"Ir": {"isomer_shift_mm_per_s": 3.2, "contact_hyperfine_field_T": null}}}, "structure": {"cell": {"a": 15.558, "b": 7.872, "c": 15.459, "beta": 101.79}, "sites": [["Ba", "8f", 0.0807, 0.0967, 0.8956], ["Ba", "8f", 0.1474, 0.4371, 0.534], ["Ba", "8f", 0.2162, 0.0891, 0.1684], ["Sr", "4e", 0, 0.4076, 0.25], ["Ir", "4c", 0.25, 0.25, 0]], "relaxed_in": "r²SCAN", "starting_structure": "a calculated one from the Alexandria database"}, "ground_state": {"method": "r²SCAN", "program": "our DFT code", "energy_above_hull_meV_per_atom": 0, "magnetic_order": "ferromagnetic", "kind_of_order_is_decided_in_this_method": false}, "notes_on_the_results": {"notes": ["The run for the nuclei lost most of the crystal's weak moments, so its values aren't those of the magnetic state.", "At Ir, a coarser mesh of k-points changes the quadrupole splitting by 0.02 mm/s.", "At Ir the calculation gives a contact hyperfine field of +0.1 T, counted as positive along the crystal's net spin moment.", "By Löwdin's projections, Ir's d orbitals hold 8.29 electrons, and dxy + dx²−y² − (dxz + dyz)/2 − dz² is 0.00, with z along the axis of Vzz. These counts move charge from anions to cations, so they compare only between sites with like neighbours, and to about 0.03 electron. A positive imbalance makes Vzz more positive, but uneven p orbitals, which aren't counted, often outweigh it.", "The remaining notes are on the crystal's structure and ground state.", "The magnetic order is undecided, since a rougher run with opposed spins, which are slight within the atomic spheres, ended near or below parallel spins and wasn't followed up."]}, "run_times": {"this_property": ["Our DFT code, r²SCAN single point with electric field gradients, 2 runs (16 atoms, spin-polarised, 800 eV cutoff): 26 min (120 k-points) and 79 min (240 k-points) on 16 vCPUs (AMD EPYC).", "Our DFT code, r²SCAN single point, 2 runs (16 atoms, 120 k-points, spin-polarised): 8.5 to 8.7 min each on 16 vCPUs (AMD EPYC).", "Together these used 33 vCPU-hours."]}}